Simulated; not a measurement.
{"formula": "Ag4OF2", "space_group": "I4/mmm", "property": "relaxed structure and formation energy", "method": {"name": "r²SCAN", "program": "dft", "known_error": "On oxides and halides in our tests, it missed measured formation enthalpies by 0.07 eV per atom and volumes by 1% on average. Its competing phases and elements may have used any of our builds. Put on one zero, their energies agreed within 0.13 meV per atom in nine of ten, but about one magnetic run in fifty ended in another state."}, "notes": ["A learned potential took the relaxation's first steps, and DFT finished it. No distortion of lower symmetry was looked for, except any that an order of spins or orbitals brings, so the crystal may be unstable against one.", "The hull is built from a list of measured and predicted phases of these elements, in the same method. Most of those were relaxed by a learned potential and then loosely by DFT, which in a few left the potential's cell as it was.", "In our tests the cohesive energies of 22 transition metals missed by 0.4 eV per atom on average, and a compound carries its elements' errors in proportion.", "The states at the Fermi level are averaged over about 0.1 eV.", "A label such as Ag1 counts that element's sites, in the structure's order.", "The formation energy is relative to fcc Ag, O₂ molecules and F₂ molecules.", "Our list of phases has no other structure of this formula, so none was compared.", "r²SCAN puts Cu's and Ag's filled d levels too high, so such a compound's gap is typically 1 to 2 eV too narrow, and can close."], "caution": "Some of these results are doubtful; see the notes after them.", "structure": {"cell": {"a": 4.446, "c": 11.462}, "sites": [["Ag", "4c", 0, 0.5, 0], ["Ag", "4e", 0, 0, 0.1879], ["O", "2a", 0, 0, 0], ["F", "4e", 0, 0, 0.3698]], "relaxed_in": "r²SCAN", "before_relaxation": {"source": "a calculated one from the Alexandria database", "space_group": "I4/mmm", "cell": {"a": 4.529, "c": 11.72}, "sites": [["Ag", "4c", 0, 0.5, 0], ["Ag", "4e", 0, 0, 0.187], ["O", "2a", 0, 0, 0], ["F", "4e", 0, 0, 0.3681]]}}, "values": {"formation_energy_eV_per_atom": -0.656, "energy_above_hull_meV_per_atom": 86, "cohesive_energy_eV_per_atom": 2.95, "band_gap_eV": 0.0, "states_at_fermi_level_per_eV_per_atom": 0.1, "unenhanced_sommerfeld_coefficient_mJ_per_K2_per_mol_of_atoms": 0.23, "density_g_per_cm3": 7.12, "volume_Å3_per_atom": 16.18, "magnetic_order": "none", "dimensions_of_bonding": 3, "is_polar": false, "nearest_neighbours_Å": {"Ag–F": 2.08, "Ag–O": 2.15}, "neighbours": {"Ag1": "2 O at 2.22 Å (180° apart), 4 F at 2.68 Å and 8 Ag (4 at 3.10 and 4 at 3.14 Å)", "Ag2": "1 F at 2.08 Å, 1 O at 2.15 Å (F–Ag–O 180°) and 4 Ag at 3.10 Å", "O": "6 Ag (2 at 2.15 and 4 at 2.22 Å)", "F": "5 Ag (1 at 2.08 and 4 at 2.68 Å)"}, "lowest_mixture_of_other_formulas": [{"formula": "Ag5F4", "space_group": "C2/m", "share_of_atoms": 0.429, "formation_energy_eV_per_atom": -1.064, "structure_is_from": "our own calculations"}, {"formula": "Ag2F", "space_group": "P-3m1", "share_of_atoms": 0.286, "formation_energy_eV_per_atom": -0.847, "structure_is_from": "the Materials Project"}, {"formula": "AgO", "space_group": "P2_1/c", "share_of_atoms": 0.286, "formation_energy_eV_per_atom": -0.156, "structure_is_from": "the Materials Project"}], "energy_above_that_mixture_meV_per_atom": 86}, "notes_on_the_results": {"notes": ["In a separate calculation of its elastic constants at 0 K, a strain lowered the structure's energy, so it came out mechanically unstable. These values are for it undistorted.", "Through its 2 O and 4 F, Ag1 shares faces with 4 Ag, edges with 2 Ag, and corners with 10 Ag (Ag–O/F–Ag 90 to 180°). Through its 1 O and 1 F, Ag2 shares corners with 9 Ag (Ag–O/F–Ag 90 to 180°).", "No lower state came from starting with parallel spins.", "It has no gap, as the valence and conduction bands overlap, by at least 0.30 eV."]}, "run_times": {"relaxation_and_ground_state": ["The learned potential PET-MAD, first guess at the structure, which DFT may not use (7 atoms): 18 s on 4 vCPUs (Intel Xeon).", "r²SCAN single point, 4 runs (7 atoms): from 5 s (256 k-points, light settings) to 11 s (256 k-points, spin-polarised, light settings) on 4 vCPUs (AMD EPYC), summing to 31 s.", "r²SCAN relaxation (7 atoms, 400 k-points, 7 steps): 16 s on 4 vCPUs (AMD EPYC).", "r²SCAN relaxation (7 atoms, 864 k-points, 5 steps): 6 s on 16 vCPUs (AMD EPYC).", "r²SCAN single point with band energies, 2 runs (7 atoms, 400 k-points): 11 s (bands at 7 k-points) and 15 s (bands at 184 k-points) on 4 vCPUs (AMD EPYC).", "r²SCAN single point with band energies (7 atoms, 400 k-points, bands at 556 k-points): 10 s on 16 vCPUs (AMD EPYC).", "Together these used 10 vCPU-minutes."]}}